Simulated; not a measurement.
{"formula": "Fe3AlC", "space_group": "R-3m", "property": "vacancy", "of": {"defect": "C vacancy", "charge": 0}, "method": {"name": "r²SCAN supercell, relaxed in a fixed cell", "program": "dft", "known_error": "In 25 pure metals the vacancy's energy was 0.3 eV from the measured one on average and up to 1.1 eV off; no alloy or metallic compound was checked, and of magnetic compounds only two oxides, whose O vacancies were 0.3 and 0.9 eV too high."}, "notes": ["It is in an antiferromagnetic supercell of 60 atoms that repeats every 9.3 Å.", "The remaining notes are on the crystal's structure and ground state.", "r²SCAN puts the magnetic metals Cr, Fe and Co too low in energy beside many of their compounds, so one that has been made can seem unstable, most of all where that element is among its competing phases.", "r²SCAN can give a metal moments that are too large, or that the real one lacks, and can choose the wrong order."], "caution": "Some of these results are doubtful; see the notes after them.", "structure": {"cell": {"a": 5.303, "c": 6.837}, "sites": [["Fe", "9d", 0.5, 0, 0.5], ["Al", "3b", 0, 0, 0.5], ["C", "3a", 0, 0, 0]], "relaxed_in": "r²SCAN", "starting_structure": "a calculated one from the Materials Project"}, "values": {"formation_energy_with_its_atom_put_in_its_element_eV": 0.81, "the_same_with_no_atom_moved_eV": 1.12, "element_as": "graphite (space group P6_3/mmc)", "change_of_net_moment_muB": 0.0}, "ground_state": {"method": "r²SCAN", "program": "dft", "energy_above_hull_meV_per_atom": 118, "magnetic_order": "antiferromagnetic"}, "notes_on_the_results": {"notes": ["Relaxing moves the nearest atoms: 6 Fe by 0.08 Å inwards.", "A learned potential (PET-OMat) gave DFT its first guess, and found no other low minimum by pushing the atoms around this vacancy.", "The crystal lies above a mixture that has elemental C, so C's chemical potential in it may be above the element's, which would raise the energy by as much.", "The remaining notes are on the crystal's structure and ground state.", "The crystal's relaxation began in space group Pm-3m with 5 atoms in the primitive cell, and didn't keep that symmetry."]}, "run_times": {"this_property": ["The learned potential PET-OMat, relaxations of a supercell with a vacancy (59 atoms, 1 defect position): 68 s on 16 vCPUs (AMD EPYC).", "r²SCAN relaxation in a fixed cell, 2 runs (3×3×3 k-mesh, spin-polarised, 5 steps): 1.9 min (60 atoms) and 2.3 min (59 atoms) on 16 vCPUs (AMD EPYC).", "r²SCAN single point, 3 runs (spin-polarised): from 73 s (59 atoms, 3×3×3 k-mesh) to 8.4 min (59 atoms, 252 k-points) on 16 vCPUs (AMD EPYC), summing to 11 min.", "r²SCAN single point (10 atoms, 162 k-points, spin-polarised): 23 s on 4 vCPUs (AMD EPYC).", "Together these used 4.4 vCPU-hours.", "Its runs, timed or not, include those on the perfect crystal, but not any shared ones behind its element's energy."]}}